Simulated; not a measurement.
{"formula": "BaMn(CO3)2", "space_group": "R-3", "property": "magnetic ordering temperature, exchange couplings and magnons", "method": {"name": "r²SCAN+U (U = 1.7 eV on Mn) fit to collinear orders' energies, with a classical Monte Carlo", "program": "The DFT code and UppASD 6.0.2", "known_error": "On oxides and fluorides with a U it was mostly too low, and came within a quarter of the measured ordering temperature for 7 of 9 in our first test but only 1 of 11 in a second, where it gave 0.1 to 2 times the measured one, and it was far too high for a ferromagnetic iodide."}, "notes": ["These values belong to the calculated collinear order, which may well not be the real one, and another order would have others.", "The couplings are from the energies of collinear orders, with the relaxed crystal held. 14 runs were made, in cells of up to 40 atoms. The k-meshes have 24 to 49 points.", "The model leaves out anisotropy, which can hold a collinear order against a small gain.", "The Curie–Weiss temperature is much rougher than an ordering temperature, and can have the wrong sign where couplings compete.", "A coupling's neighbours are the number of such pairs that an atom of its first site has, on average.", "With the same couplings, quantum spins S would have mean-field and Curie–Weiss temperatures (S + 1)/S times as large as these classical ones.", "With a U the couplings and magnons may still be too strong. Classical spins order too low, which can hide that in the temperature.", "The remaining notes are on the crystal's structure and ground state.", "In our tests on oxides of divalent Mn or Ni, the gap in r²SCAN with a U was mostly too narrow, by up to 1.8 eV.", "r²SCAN+U can choose the wrong magnetic order, or give one to a crystal that really has none."], "caution": "Some of these results are doubtful; see the notes after them.", "values": {"neel_temperature_K": null, "mean_field_temperature_K": null, "curie_weiss_temperature_K": -46, "model_keeps_the_order": false, "magnon_bandwidth_meV": null, "mean_spins_with_what_they_induce_μB": {"Mn": 5.0}, "chief_couplings": [{"pair": "Mn–Mn", "distance_Å": 5.1, "neighbours": 6, "spins": "67% opposed", "J_meV": -1.99}]}, "structure": {"cell": {"a": 5.103, "c": 17.265}, "sites": [["Ba", "3a", 0, 0, 0], ["Mn", "3b", 0, 0, 0.5], ["C", "6c", 0, 0, 0.2417], ["O", "18f", 0.0484, 0.4738, 0.9103]], "relaxed_in": "r²SCAN+U (U = 1.7 eV on Mn)", "starting_structure": "a calculated one from the Open Quantum Materials Database"}, "ground_state": {"method": "r²SCAN+U", "program": "dft", "energy_above_hull_meV_per_atom": 15, "magnetic_order": "antiferromagnetic"}, "notes_on_the_results": {"notes": ["They are fitted to E = −Σ J e·e over pairs of unit vectors, so a positive J favours parallel spins. There are 4 couplings, out to 8.8 Å, which take in those of longer bonds. Of the couplings, 3 are too small to tell from none, and taken as none. The fit misses the energies by 0.01 meV per spin, where those energies span 8.0 meV per spin.", "All of one atom's couplings add up to: Mn +3.98 meV. In such a sum each counts as positive where it favours this order. In the model, parallel spins lie 8.0 meV per spin above this order, with the structure held.", "Cooled in UppASD, the model ends in a spiral or canted state, 0.99 meV per spin below this order. That gain is 33.3% of the cooled state's energy. In that state the Mn–Mn pairs at 5.10 Å that are parallel in this order have a mean cosine of −0.50, and the Mn–Mn pairs at 5.10 Å that are opposed in this order have a mean cosine of −0.50.", "In a classical Monte Carlo (UppASD) the cooled state orders at 7.0 K, against 23 K in mean field. Since that state isn't the collinear order that was calculated, neither of its temperatures is given as a value. In one direction its order has next to no stiffness, since its layers or chains are hardly coupled or since couplings cancel, and a lone layer or chain of such spins never quite orders. So the Monte Carlo's figure is only an estimate: the temperature at which the order spreads across the finite sample that was simulated, or across one of its layers. Whether and where the real crystal orders would depend on its anisotropy and on quantum fluctuations, which are left out."]}, "run_times": {"this_property": ["r²SCAN+U single point, 12 runs (spin-polarised): from 7 s (20 atoms, 48 k-points) to 17 s (40 atoms, 24 k-points) on 16 vCPUs (AMD EPYC), summing to 2.5 min.", "r²SCAN+U single point, 2 runs (20 atoms, 49 k-points, spin-polarised): 9 to 15 s each on 4 vCPUs (AMD EPYC).", "UppASD, classical Heisenberg Monte Carlo temperature scan with the model's ground state (2 spins and 6 couplings per cell, supercells of some thousands of spins): 42 s on 16 vCPUs (Intel Xeon).", "Together these used 53 vCPU-minutes."]}}